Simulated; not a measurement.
{"subject": "A step of wet etching: the Si–Ge bond of Si(OSiH₃)(GeH₃)₂–GeH₃, attacked in water by F⁻, with 3 further water molecules", "context": "The cluster is a free molecule that stands for one site of SiGe under its native oxide, with no lattice to hold it. The etchant is met in ammonium fluoride and buffered HF. Clusters and etchants are crossed systematically, so this needn't be a workable etch, and one step's rate isn't a film's etch rate.", "cluster_smiles": "[SiH3]O[Si:1]([GeH3])([GeH3])[GeH3:2]", "etchant_smiles": "[F-:3]", "numbered_atoms": "1 is the centre, 2 leaves it, and 3 or an atom like it attacks. Protons on N, O, S and halogens are free to move, so the names are of the starting forms.", "total_charge": -1, "method": {"search": "A learned potential (OrbMol-v2), with a correction for the solvent that we fitted to DFT, searched at random for the complexes, intermediates and saddles, with protons passing directly or by way of the other molecules. It kept only paths on which the named etchant breaks the named bond, though a water may bind the centre too, and which leave the cluster's other bonds whole. So an attack by another of the molecules, on another bond or on a capping group may be faster. Most of that search ran on a quicker network that we taught to copy the potential, which then refined the lowest. All structures are closed shells, so no path by way of radicals, or of the solid's own electrons and holes, was searched.", "structures_and_vibrations": "B3LYP-D4 in PySCF, in a C-PCM continuum of water with SMD's radii (but at least 2 Å for metals), then converged the lowest candidates, followed each saddle downhill to both its ends by relaxations in short steps, and gave the vibrations, by differences of its forces. Its basis is def2-SVP on H to F, and def2-TZVP on heavier atoms without the main groups' f functions, with diffuse functions on N, chalcogens and halogens. Every structure, vibration and energy here is from DFT or beyond. ", "energies": "Final energies are single points by PySCF, in the def2-TZVPD basis with density fitting, in SMD's continuum of water at 25 °C, with SMD18's radii for Br and I and at least 2 Å for each metal. Elements past Kr have def2's scalar-relativistic core potentials, and there is no other relativity, no spin–orbit coupling and no counterpoise correction. The second continuum is C-PCM, with 1.2 times the van der Waals radii (1.32 Å for H, and at least 2.4 Å for metals) and no surface tensions. The values in a vacuum are on the same structures. There most ions with two or more negative charges don't bind their last electrons, which only the basis holds in. CCSD(T) is a composite estimate of its basis limit in a vacuum, with ωB97M-V's solvation energy added: Hartree–Fock in quadruple zeta, MP2's correlation extrapolated from triple and quadruple zeta (both by PySCF), and Psi4's DLPNO-CCSD(T) less its local MP2 in triple zeta, with its normal cut-offs, but for a tight one on pairs and looser ones on triples. The bases are jun-cc-pV(n+d)Z for H, B to F and Al to Cl, cc-pwCVnZ for the d block, and aug-cc-pwCVnZ less its highest diffuse shell for the heavier p block, with core potentials from Cu on. The d block's outer cores and the heavier p block's d shells are correlated, and other cores are frozen. On 14 small reactions of ours, the local approximation was 0.014 eV (0.6% of their mean size) from canonical CCSD(T) on average, and at most 0.04 eV (3%), and bound every complex a little too weakly.", "charges_and_bond_orders": "Charges, Wiberg's bond orders (both in intrinsic atomic orbitals) and frontier levels are ωB97M-V's in SMD. Atoms are numbered by their lines in that point's own structure, and angles are in degrees.", "free_energies": "A free energy adds to each method's energy the zero-point and thermal terms of a rigid rotor and harmonic oscillator, with Grimme's free-rotor entropy for soft modes, at 1 mol/L. Each state is the lowest arrangement that was found for it, with no symmetry number or entropy of conformers, so values are for one bond. Changes of conformer and of hydrogen bonds, the moves of protons away from an intermediate's centre or within the reactants' and products' complexes, and a metal's uptake of water are all taken to be fast.", "barriers_and_rates": "The barrier is the largest rise in free energy along the path, from the separate reactants, their complex, or any intermediate that is reached before that rise's top. B3LYP-D4, with estimated thermal terms, judges which minima off the path are so reached. But where such a minimum seemed deep enough to raise the barrier, and its way in lay within about 30 kJ/mol of that top, ωB97M-V at 25 °C settles it for all methods. Every method's barrier is along the path that is lowest by ωB97M-V, which needn't be its own lowest. Rates are Eyring's, with no tunnelling or recrossing. The continuum is that of pure water at 25 °C at every temperature, which is a rough stand-in for a hot or concentrated bath, and its own entropy is counted in the energy. Bringing molecules together costs a gas's entropy here, so a barrier from the separate reactants probably grows too fast with temperature, by roughly 15 kJ/mol in 100 K, and these rates give no reliable activation energy."}, "known_errors": "These calculations missed their check against measurements, in every method. On 31 measured rates of molecules in water, ωB97M-V's barriers are 13 kJ/mol (17%) off on average, which is over a hundredfold in rate. It orders 49 of 53 clearly different pairs of molecules' rates rightly, but its differences are about as far off as the measured ones are large. Against 19 etch rates of Si, Ge and their compounds, each taken as one site's barrier, it's 27 kJ/mol (30%) off, and orders only 16 of 21 clear pairs rightly, so it doesn't predict selectivities. Its 22 activation energies are 30 kJ/mol (51%) too low on average. No molecule tested an oxidation, fluoride's attack on Si, or any bond of Si or Ge but Si–O, and nothing tested HfO₂, ZrO₂, a low-k film or any III–V compound but AlN. For bonds of Ge, ωB97M-V rightly makes SiGe slower than Si in TMAH, but with a barrier 40 kJ/mol (46%) too high. That of Ge in H₂O₂ is 57 (83%) too high, which wrongly makes it slower than Si there, though it really etches far faster. In our own tests, three new searches in place of the one, with an earlier and less thorough way of following them up, moved 102 barriers by 4 kJ/mol (6%) on average, 13 of them by over 10, and by at most 26. Converging and vibrating the structures again in a triple-zeta basis on every atom moved 21 smaller cases' barriers by 1.2 kJ/mol (1.4%) on average, and by at most 4. The forces leave out the grid's response. Adding it, on a finer grid, moved 34 structures' free energies by 0.3 kJ/mol on average (0.4% of a typical barrier), and by at most 3.", "separate_reactants": {"about": "The zero of every level is the cluster alone at 1 mol/L, and the etchant together with its waters at 1 mol/L, each in the continuum.", "cluster": {"centre": "Si3", "centre's_charge": 0.62, "centre's_neighbours": [{"atoms": "Si3–Ge6", "group": "GeH₃, which leaves", "length_ang": 2.398, "bond_order": 0.95, "charge": 0.2}, {"atoms": "Si3–O2", "group": "O(Si)", "length_ang": 1.664, "bond_order": 0.72, "charge": -1.0, "hydrogen_bonds_accepted": 0, "angle_from_the_leaving_atom": 110}, {"atoms": "Si3–Ge4", "group": "GeH₃", "length_ang": 2.397, "bond_order": 0.95, "charge": 0.2, "angle_from_the_leaving_atom": 109}, {"atoms": "Si3–Ge5", "group": "GeH₃", "length_ang": 2.392, "bond_order": 0.96, "charge": 0.22, "angle_from_the_leaving_atom": 110}], "highest_filled_eV": -9.113, "lowest_empty_eV": 0.931}, "etchant_with_its_waters": {"molecules": "F⁻ + 3 H₂O", "highest_filled_eV": -11.043, "imaginary_modes_counted_as_real_per_cm": ["44i"]}}, "mechanism": "associative: the centre takes a new group, and the bond breaks afterwards", "lowest_path_found": [{"point": "the reactants' complex", "molecules": "Ge₃Si₂H₁₂O + F⁻ + 3 H₂O", "free_energy_at_25_C_kJ_per_mol": {"ωB97M-V": 36.2, "PBE0-D3(BJ)": 35.6, "r²SCAN-D4": 35.0, "LC-ωPBE-D3(BJ)": 37.5, "ωB97M-V in C-PCM": 46.6}, "energy_without_thermal_terms_by_ωB97M-V_kJ_per_mol": -29.6, "centre": "Si3", "centre's_charge": 0.59, "centre's_neighbours": [{"atoms": "Si3–Ge6", "group": "GeH₃, which leaves", "length_ang": 2.392, "bond_order": 0.96, "charge": 0.23}, {"atoms": "Si3–O2", "group": "O(Si)", "length_ang": 1.677, "bond_order": 0.71, "charge": -0.99, "hydrogen_bonds_accepted": 1, "angle_from_the_leaving_atom": 109}, {"atoms": "Si3–Ge4", "group": "GeH₃", "length_ang": 2.399, "bond_order": 0.95, "charge": 0.2, "angle_from_the_leaving_atom": 109}, {"atoms": "Si3–Ge5", "group": "GeH₃", "length_ang": 2.396, "bond_order": 0.95, "charge": 0.2, "angle_from_the_leaving_atom": 111}]}, {"point": "saddle 1", "what": "Between the two ends of its descents, Si3–F7 forms.", "unstable_mode_per_cm": "89i", "that_mode_mostly_changes": ["Si3–F7"], "free_energy_at_25_C_kJ_per_mol": {"ωB97M-V": 64.5, "PBE0-D3(BJ)": 73.9, "r²SCAN-D4": 64.9, "LC-ωPBE-D3(BJ)": 73.6, "ωB97M-V in C-PCM": 59.0}, "energy_without_thermal_terms_by_ωB97M-V_kJ_per_mol": -5.5, "centre": "Si3", "centre's_charge": 0.72, "centre's_neighbours": [{"atoms": "Si3–Ge6", "group": "GeH₃, which leaves", "length_ang": 2.386, "bond_order": 0.95, "charge": 0.22}, {"atoms": "Si3–O2", "group": "O(Si)", "length_ang": 1.664, "bond_order": 0.71, "charge": -0.99, "hydrogen_bonds_accepted": 0, "angle_from_the_leaving_atom": 115}, {"atoms": "Si3–Ge4", "group": "GeH₃", "length_ang": 2.437, "bond_order": 0.87, "charge": 0.09, "angle_from_the_leaving_atom": 103}, {"atoms": "Si3–Ge5", "group": "GeH₃", "length_ang": 2.388, "bond_order": 0.94, "charge": 0.22, "angle_from_the_leaving_atom": 117}, {"atoms": "Si3–F7", "group": "F", "length_ang": 2.363, "bond_order": 0.12, "charge": -0.73, "hydrogen_bonds_accepted": 1, "angle_from_the_leaving_atom": 75}]}, {"point": "intermediate 1", "what": "an adduct", "molecules": "Ge₃Si₂H₁₂OF⁻ + 3 H₂O", "free_energy_at_25_C_kJ_per_mol": {"ωB97M-V": 36.5, "PBE0-D3(BJ)": 45.4, "r²SCAN-D4": 36.0, "LC-ωPBE-D3(BJ)": 52.6, "ωB97M-V in C-PCM": 25.5}, "energy_without_thermal_terms_by_ωB97M-V_kJ_per_mol": -36.9, "centre": "Si3", "centre's_charge": 0.86, "centre's_neighbours": [{"atoms": "Si3–Ge6", "group": "GeH₃, which leaves", "length_ang": 2.402, "bond_order": 0.92, "charge": 0.16}, {"atoms": "Si3–O2", "group": "O(Si)", "length_ang": 1.704, "bond_order": 0.65, "charge": -0.99, "hydrogen_bonds_accepted": 1, "angle_from_the_leaving_atom": 122}, {"atoms": "Si3–Ge4", "group": "GeH₃", "length_ang": 2.528, "bond_order": 0.74, "charge": 0.0, "angle_from_the_leaving_atom": 92}, {"atoms": "Si3–Ge5", "group": "GeH₃", "length_ang": 2.403, "bond_order": 0.91, "charge": 0.17, "angle_from_the_leaving_atom": 118}, {"atoms": "Si3–F7", "group": "F", "length_ang": 1.83, "bond_order": 0.35, "charge": -0.63, "hydrogen_bonds_accepted": 1, "angle_from_the_leaving_atom": 91}]}, {"point": "held point 1", "what": "No lower saddle was found for this part, in which Si3–Ge6 breaks. In its place this is the structure relaxed with Si3–Ge6 held apart, from which DFT falls to the bonded side when it's let go.", "force_left_on_that_bond_eV_per_ang": 0.04, "free_energy_at_25_C_kJ_per_mol": {"ωB97M-V": 44.1, "PBE0-D3(BJ)": 60.0, "r²SCAN-D4": 52.6, "LC-ωPBE-D3(BJ)": 71.7, "ωB97M-V in C-PCM": 41.2}, "energy_without_thermal_terms_by_ωB97M-V_kJ_per_mol": -19.2, "centre": "Si3", "centre's_charge": 1.15, "centre's_neighbours": [{"atoms": "Si3–Ge6", "group": "GeH₃, which leaves", "length_ang": 3.909, "bond_order": 0.04, "charge": -0.41}, {"atoms": "Si3–O2", "group": "O(Si)", "length_ang": 1.648, "bond_order": 0.74, "charge": -0.99, "hydrogen_bonds_accepted": 1, "angle_from_the_leaving_atom": 77}, {"atoms": "Si3–Ge4", "group": "GeH₃", "length_ang": 2.399, "bond_order": 0.93, "charge": 0.18, "angle_from_the_leaving_atom": 73}, {"atoms": "Si3–Ge5", "group": "GeH₃", "length_ang": 2.4, "bond_order": 0.93, "charge": 0.18, "angle_from_the_leaving_atom": 78}, {"atoms": "Si3–F7", "group": "F", "length_ang": 1.644, "bond_order": 0.59, "charge": -0.59, "hydrogen_bonds_accepted": 0, "angle_from_the_leaving_atom": 177}]}, {"point": "intermediate 2", "what": "an intermediate with the bond broken and a new group on the centre", "molecules": "Ge₂Si₂H₉OF + GeH₃⁻ + 3 H₂O", "free_energy_at_25_C_kJ_per_mol": {"ωB97M-V": 35.8, "PBE0-D3(BJ)": 55.7, "r²SCAN-D4": 46.1, "LC-ωPBE-D3(BJ)": 66.1, "ωB97M-V in C-PCM": 27.4}, "energy_without_thermal_terms_by_ωB97M-V_kJ_per_mol": -27.6, "centre": "Si3", "centre's_charge": 1.17, "centre's_neighbours": [{"atoms": "Si3–Ge6", "group": "GeH₃, which leaves", "length_ang": 4.153, "bond_order": 0, "charge": -0.37}, {"atoms": "Si3–O2", "group": "O(Si)", "length_ang": 1.647, "bond_order": 0.73, "charge": -1.0, "hydrogen_bonds_accepted": 0, "angle_from_the_leaving_atom": 87}, {"atoms": "Si3–Ge4", "group": "GeH₃", "length_ang": 2.394, "bond_order": 0.92, "charge": 0.17, "angle_from_the_leaving_atom": 70}, {"atoms": "Si3–Ge5", "group": "GeH₃", "length_ang": 2.392, "bond_order": 0.92, "charge": 0.18, "angle_from_the_leaving_atom": 72}, {"atoms": "Si3–F7", "group": "F", "length_ang": 1.645, "bond_order": 0.59, "charge": -0.6, "hydrogen_bonds_accepted": 0, "angle_from_the_leaving_atom": 172}]}, {"point": "saddle 2", "what": "Between the two ends of its descents, Si3–O9 forms and H26 moves from O9 to Ge6.", "unstable_mode_per_cm": "1112i", "that_mode_mostly_changes": ["O9–H26", "Ge6–H26"], "free_energy_at_25_C_kJ_per_mol": {"ωB97M-V": 59.4, "PBE0-D3(BJ)": 72.9, "r²SCAN-D4": 53.4, "LC-ωPBE-D3(BJ)": 81.0, "ωB97M-V in C-PCM": 52.6}, "energy_without_thermal_terms_by_ωB97M-V_kJ_per_mol": 3.8, "centre": "Si3", "centre's_charge": 1.18, "centre's_neighbours": [{"atoms": "Si3–Ge6", "group": "GeH₃, which leaves", "length_ang": 4.208, "bond_order": 0, "charge": -0.16}, {"atoms": "Si3–O2", "group": "O(Si)", "length_ang": 1.676, "bond_order": 0.69, "charge": -1.0, "hydrogen_bonds_accepted": 0, "angle_from_the_leaving_atom": 64}, {"atoms": "Si3–Ge4", "group": "GeH₃", "length_ang": 2.403, "bond_order": 0.9, "charge": 0.14, "angle_from_the_leaving_atom": 74}, {"atoms": "Si3–Ge5", "group": "GeH₃", "length_ang": 2.404, "bond_order": 0.9, "charge": 0.15, "angle_from_the_leaving_atom": 132}, {"atoms": "Si3–F7", "group": "F", "length_ang": 1.761, "bond_order": 0.44, "charge": -0.65, "hydrogen_bonds_accepted": 0, "angle_from_the_leaving_atom": 136}, {"atoms": "Si3–O9", "group": "OH₂", "length_ang": 1.902, "bond_order": 0.41, "charge": -0.76, "hydrogen_bonds_accepted": 1, "angle_from_the_leaving_atom": 43}], "other_changing_bonds": [{"atoms": "Ge6–H26", "length_ang": 1.882, "bond_order": 0.51}, {"atoms": "O9–H26", "length_ang": 1.221, "bond_order": 0.41}], "other_imaginary_modes_counted_as_real_per_cm": ["60i"]}, {"point": "the products' complex", "molecules": "Ge₂Si₂H₁₀O₂F⁻ + GeH₄ + 2 H₂O", "free_energy_at_25_C_kJ_per_mol": {"ωB97M-V": -48.5, "PBE0-D3(BJ)": -20.2, "r²SCAN-D4": -39.2, "LC-ωPBE-D3(BJ)": -30.5, "ωB97M-V in C-PCM": -54.8}, "energy_without_thermal_terms_by_ωB97M-V_kJ_per_mol": -115.1, "centre": "Si3", "centre's_charge": 1.22, "centre's_neighbours": [{"atoms": "Si3–Ge6", "group": "GeH₄, which leaves", "length_ang": 4.394, "bond_order": 0, "charge": 0.39}, {"atoms": "Si3–O2", "group": "O(Si)", "length_ang": 1.766, "bond_order": 0.54, "charge": -1.04, "hydrogen_bonds_accepted": 0}, {"atoms": "Si3–Ge4", "group": "GeH₃", "length_ang": 2.409, "bond_order": 0.87, "charge": 0.11}, {"atoms": "Si3–Ge5", "group": "GeH₃", "length_ang": 2.408, "bond_order": 0.88, "charge": 0.13}, {"atoms": "Si3–F7", "group": "F", "length_ang": 1.83, "bond_order": 0.38, "charge": -0.64, "hydrogen_bonds_accepted": 1}, {"atoms": "Si3–O8", "group": "OH", "length_ang": 1.698, "bond_order": 0.69, "charge": -0.87, "hydrogen_bonds_accepted": 1}]}], "barrier": {"at_25_C_kJ_per_mol": {"ωB97M-V": 64.5, "PBE0-D3(BJ)": 73.9, "r²SCAN-D4": 64.9, "LC-ωPBE-D3(BJ)": 81.0, "ωB97M-V in C-PCM": 59.0}, "range_over_the_methods_kJ_per_mol": 22.0, "that_range_as_percent_of_ωB97M-V's_barrier": 34, "by_ωB97M-V_it_runs": "from the separate reactants to saddle 1", "its_parts_by_ωB97M-V_kJ_per_mol": {"energy_in_a_vacuum": -78.5, "the_continuum": 73.0, "zero_point_energy": 8.2, "thermal_enthalpy": -2.3, "minus_T_times_entropy": 64.1}, "the_same_rise_by_the_structures'_B3LYP-D4_kJ_per_mol": 77.5}, "rates": [{"celsius": 25, "barrier_by_ωB97M-V_kJ_per_mol": 64.5, "log10_of_the_rate_per_second_with_1_mol_per_L_of_etchant": {"ωB97M-V": 1.5, "PBE0-D3(BJ)": -0.2, "r²SCAN-D4": 1.4, "LC-ωPBE-D3(BJ)": -1.4, "ωB97M-V in C-PCM": 2.5}, "log10_of_the_dilute_rate_constant_from_the_separate_reactants_by_ωB97M-V_L_per_mol_s": 1.5}, {"celsius": 80, "barrier_by_ωB97M-V_kJ_per_mol": 75.8, "log10_of_the_rate_per_second_with_1_mol_per_L_of_etchant": {"ωB97M-V": 1.7, "PBE0-D3(BJ)": 0.3, "r²SCAN-D4": 1.6, "LC-ωPBE-D3(BJ)": -0.7, "ωB97M-V in C-PCM": 2.5}}], "another_path": {"mechanism": "associative: the centre takes a new group, and the bond breaks afterwards", "points": ["the reactants' complex", "saddle 1", "intermediate 1", "held point 1", "intermediate 2", {"point": "saddle 3", "what": "Between the two ends of its descents, Si3–O9 forms.", "unstable_mode_per_cm": "71i", "that_mode_mostly_changes": ["Si3–O9"], "free_energy_at_25_C_kJ_per_mol": {"ωB97M-V": 55.1, "PBE0-D3(BJ)": 75.0, "r²SCAN-D4": 63.2, "LC-ωPBE-D3(BJ)": 86.8, "ωB97M-V in C-PCM": 46.0}, "energy_without_thermal_terms_by_ωB97M-V_kJ_per_mol": -12.2, "note": "By ωB97M-V, with the thermal terms, it lies under a neighbouring minimum, and so is no barrier from that side.", "centre": "Si3", "centre's_charge": 1.13, "centre's_neighbours": [{"atoms": "Si3–Ge6", "group": "GeH₃, which leaves", "length_ang": 4.582, "bond_order": 0, "charge": -0.41}, {"atoms": "Si3–O2", "group": "O(Si)", "length_ang": 1.667, "bond_order": 0.71, "charge": -0.98, "hydrogen_bonds_accepted": 1, "angle_from_the_leaving_atom": 60}, {"atoms": "Si3–Ge4", "group": "GeH₃", "length_ang": 2.395, "bond_order": 0.93, "charge": 0.19, "angle_from_the_leaving_atom": 67}, {"atoms": "Si3–Ge5", "group": "GeH₃", "length_ang": 2.392, "bond_order": 0.94, "charge": 0.2, "angle_from_the_leaving_atom": 128}, {"atoms": "Si3–F7", "group": "F", "length_ang": 1.686, "bond_order": 0.52, "charge": -0.62, "hydrogen_bonds_accepted": 0, "angle_from_the_leaving_atom": 133}, {"atoms": "Si3–O9", "group": "OH₂", "length_ang": 2.393, "bond_order": 0.19, "charge": -0.77, "hydrogen_bonds_accepted": 0, "angle_from_the_leaving_atom": 46}]}, {"point": "intermediate 3", "what": "an intermediate with the bond broken and a new group on the centre", "molecules": "Ge₂Si₂H₁₁O₂F + GeH₃⁻ + 2 H₂O", "free_energy_at_25_C_kJ_per_mol": {"ωB97M-V": 56.2, "PBE0-D3(BJ)": 74.5, "r²SCAN-D4": 59.6, "LC-ωPBE-D3(BJ)": 86.6, "ωB97M-V in C-PCM": 45.1}, "energy_without_thermal_terms_by_ωB97M-V_kJ_per_mol": -17.4, "centre": "Si3", "centre's_charge": 1.14, "centre's_neighbours": [{"atoms": "Si3–Ge6", "group": "GeH₃, which leaves", "length_ang": 4.328, "bond_order": 0, "charge": -0.39}, {"atoms": "Si3–O2", "group": "O(Si)", "length_ang": 1.686, "bond_order": 0.68, "charge": -0.98, "hydrogen_bonds_accepted": 1, "angle_from_the_leaving_atom": 57}, {"atoms": "Si3–Ge4", "group": "GeH₃", "length_ang": 2.396, "bond_order": 0.91, "charge": 0.17, "angle_from_the_leaving_atom": 76}, {"atoms": "Si3–Ge5", "group": "GeH₃", "length_ang": 2.396, "bond_order": 0.92, "charge": 0.18, "angle_from_the_leaving_atom": 132}, {"atoms": "Si3–F7", "group": "F", "length_ang": 1.735, "bond_order": 0.46, "charge": -0.64, "hydrogen_bonds_accepted": 0, "angle_from_the_leaving_atom": 133}, {"atoms": "Si3–O9", "group": "OH₂", "length_ang": 2.021, "bond_order": 0.35, "charge": -0.72, "hydrogen_bonds_accepted": 0, "angle_from_the_leaving_atom": 47}]}, {"point": "saddle 4", "what": "Between the two ends of its descents, H26 moves from O9 to Ge6.", "unstable_mode_per_cm": "1175i", "that_mode_mostly_changes": ["O9–H26", "Ge6–H26"], "free_energy_at_25_C_kJ_per_mol": {"ωB97M-V": 56.6, "PBE0-D3(BJ)": 70.0, "r²SCAN-D4": 48.9, "LC-ωPBE-D3(BJ)": 79.4, "ωB97M-V in C-PCM": 43.3}, "energy_without_thermal_terms_by_ωB97M-V_kJ_per_mol": -5.6, "centre": "Si3", "centre's_charge": 1.17, "centre's_neighbours": [{"atoms": "Si3–Ge6", "group": "GeH₃, which leaves", "length_ang": 4.207, "bond_order": 0, "charge": -0.15}, {"atoms": "Si3–O2", "group": "O(Si)", "length_ang": 1.701, "bond_order": 0.66, "charge": -0.99, "hydrogen_bonds_accepted": 1, "angle_from_the_leaving_atom": 66}, {"atoms": "Si3–Ge4", "group": "GeH₃", "length_ang": 2.399, "bond_order": 0.9, "charge": 0.15, "angle_from_the_leaving_atom": 75}, {"atoms": "Si3–Ge5", "group": "GeH₃", "length_ang": 2.402, "bond_order": 0.9, "charge": 0.15, "angle_from_the_leaving_atom": 134}, {"atoms": "Si3–F7", "group": "F", "length_ang": 1.785, "bond_order": 0.41, "charge": -0.65, "hydrogen_bonds_accepted": 0, "angle_from_the_leaving_atom": 138}, {"atoms": "Si3–O9", "group": "OH₂", "length_ang": 1.841, "bond_order": 0.48, "charge": -0.79, "hydrogen_bonds_accepted": 0, "angle_from_the_leaving_atom": 42}], "other_changing_bonds": [{"atoms": "Ge6–H26", "length_ang": 1.874, "bond_order": 0.52}, {"atoms": "O9–H26", "length_ang": 1.231, "bond_order": 0.4}], "other_imaginary_modes_counted_as_real_per_cm": ["8i"]}, "the products' complex"], "barrier_at_25_C_kJ_per_mol": {"ωB97M-V": 64.5, "PBE0-D3(BJ)": 75.0, "r²SCAN-D4": 64.9, "LC-ωPBE-D3(BJ)": 86.8, "ωB97M-V in C-PCM": 59.0}}, "net_reaction": {"about": "That bond's reaction with the neutral reagent, between separate molecules in the continuum with no explicit water, each at 1 mol/L but for water, which is pure. Against eight measured equilibria, ωB97M-V's net reactions are 28 kJ/mol (109%) too favourable for the four in which HF replaces a borate's OH, and 6 (47%) off on average for the rest. Against the NBS tables (Wagman et al., J. Phys. Chem. Ref. Data 11, Suppl. 2, 1982), ωB97M-V in SMD hydrates a lone HF 14 kJ/mol (43%) too weakly, and a water 4 kJ/mol (16%) too strongly, which by itself makes the side with HF too high.", "smiles": "F + [SiH3]O[Si]([GeH3])([GeH3])[GeH3] >> F[Si]([GeH3])([GeH3])O[SiH3] + [GeH4]", "free_energy_at_25_C_kJ_per_mol": {"ωB97M-V": -119.1, "PBE0-D3(BJ)": -98.7, "r²SCAN-D4": -115.8, "LC-ωPBE-D3(BJ)": -107.1, "CCSD(T)": -112.6, "ωB97M-V in C-PCM": -119.3}, "energy_without_thermal_terms_by_ωB97M-V_kJ_per_mol": -108.9}, "other_saddles_or_held_points": {"about": "These are the structures' own B3LYP-D4 energies, with no thermal terms, above the reactants' complex. None is on the paths above.", "list": [{"between": ["intermediate 1", "a side reaction's product"], "is_a_saddle": true, "energy_kJ_per_mol": 30.8, "changing_bonds_ang": ["Si–F 2.55", "Si–F 2.20"]}, {"between": ["intermediate 2", "an intermediate with the bond broken and a new group on the centre"], "is_a_saddle": true, "energy_kJ_per_mol": 70.0, "changing_bonds_ang": ["Si–O 1.85", "O–H 1.31", "O–H 1.13"]}, {"between": ["the products' complex", "an intermediate with the bond broken and a new group on the centre"], "is_a_saddle": true, "energy_kJ_per_mol": 72.2, "changing_bonds_ang": ["Ge–H 1.93", "O–H 1.18"]}]}, "starts_in_the_search": 9427, "series": ["Si–GeH₃, with GeH₃ or OSiH₃ on the centre, in which what changes is the number of OSiH₃ groups on the centre", "Si(OSiH₃)(GeH₃)₂–GeH₃ with each etchant"], "structures_ang": {"the separate cluster": ["Si 1.829 0.213 2.210", "O 1.259 -0.197 0.722", "Si -0.044 -0.115 -0.310", "Ge -0.592 2.180 -0.731", "Ge 0.579 -1.211 -2.343", "Ge -1.929 -1.213 0.685", "H 1.055 -0.493 3.261", "H 1.708 1.677 2.415", "H 3.252 -0.189 2.279", "H -1.768 2.268 -1.726", "H 0.607 2.945 -1.332", "H -1.011 2.899 0.570", "H 0.948 -2.688 -2.084", "H 1.795 -0.519 -2.996", "H -0.594 -1.173 -3.344", "H -3.136 -1.164 -0.276", "H -1.616 -2.694 0.992", "H -2.340 -0.528 2.007"], "the reactants' complex": ["Si -0.084 2.545 1.096", "O 0.180 0.919 0.901", "Si 1.284 -0.067 0.115", "Ge 3.512 0.669 0.612", "Ge 0.933 0.067 -2.251", "Ge 1.023 -2.311 0.904", "F -3.511 -0.651 0.023", "O -2.454 -2.436 -1.530", "O -2.794 1.529 -1.190", "O -1.996 -0.582 2.140", "H -1.386 2.708 1.776", "H -0.094 3.218 -0.224", "H 1.002 3.118 1.928", "H 3.823 0.564 2.120", "H 4.527 -0.203 -0.156", "H 3.716 2.138 0.182", "H 1.802 -0.991 -2.964", "H 1.327 1.457 -2.793", "H -0.544 -0.190 -2.618", "H 2.196 -3.150 0.353", "H -0.293 -2.967 0.445", "H 1.077 -2.355 2.446", "H -2.855 -1.752 -0.922", "H -1.552 -2.556 -1.197", "H -3.064 0.688 -0.725", "H -1.964 1.305 -1.635", "H -1.217 -0.094 1.821", "H -2.593 -0.621 1.343"], "saddle 1": ["Si -1.720 -1.398 -1.221", "O -0.530 -0.797 -0.271", "Si 1.054 -0.291 -0.236", "Ge 1.349 0.573 -2.496", "Ge 2.653 -2.062 -0.127", "Ge 1.478 1.623 1.124", "F 0.878 -1.088 1.981", "O -1.622 2.703 -0.663", "O -2.824 1.024 1.170", "O -1.445 -0.615 2.843", "H -1.198 -2.504 -2.065", "H -2.799 -1.918 -0.350", "H -2.265 -0.341 -2.108", "H 1.103 -0.473 -3.620", "H 2.793 1.096 -2.725", "H 0.419 1.768 -2.852", "H 3.713 -1.832 0.973", "H 1.951 -3.408 0.170", "H 3.432 -2.253 -1.456", "H 0.300 1.932 2.072", "H 1.734 2.906 0.289", "H 2.739 1.413 1.994", "H -1.988 2.046 -0.025", "H -1.897 -1.469 2.899", "H -3.347 1.581 1.766", "H -1.145 2.180 -1.324", "H -2.302 0.428 1.770", "H -0.517 -0.825 2.489"], "intermediate 1": ["Si -1.748 -1.757 -0.878", "O -0.580 -0.595 -1.002", "Si 0.941 -0.414 -0.256", "Ge 1.700 0.813 -2.332", "Ge 2.621 -2.108 -0.541", "Ge 1.448 1.463 1.156", "F 0.269 -1.344 1.170", "O -2.011 1.900 -1.028", "O -2.298 2.092 1.739", "O -1.554 -0.306 2.856", "H -1.143 -3.110 -0.844", "H -2.599 -1.566 0.320", "H -2.600 -1.636 -2.086", "H 1.721 -0.081 -3.618", "H 3.134 1.439 -2.329", "H 0.799 2.014 -2.771", "H 2.865 -3.045 0.671", "H 2.262 -3.029 -1.736", "H 3.988 -1.470 -0.896", "H 1.126 1.313 2.665", "H 0.743 2.753 0.672", "H 2.968 1.751 1.052", "H -2.124 1.974 -0.052", "H -2.313 -0.907 2.813", "H -3.224 2.228 1.989", "H -1.455 1.106 -1.139", "H -2.049 1.226 2.148", "H -0.885 -0.707 2.254"], "held point 1": ["Si -1.511 1.136 -1.927", "O -0.110 0.380 -1.447", "Si 1.282 0.658 -0.611", "Ge 1.692 -0.885 1.180", "Ge 1.587 2.984 -0.103", "Ge -1.510 1.257 2.058", "F 2.452 0.319 -1.716", "O -0.658 -2.478 -1.514", "O 1.669 -3.931 -1.174", "O -2.206 -1.831 0.687", "H -1.484 2.549 -1.489", "H -1.566 1.064 -3.406", "H -2.672 0.430 -1.349", "H 2.998 -1.653 0.858", "H 0.574 -1.914 1.389", "H 1.916 -0.098 2.484", "H 1.820 3.766 -1.413", "H 2.843 3.129 0.781", "H 0.388 3.596 0.637", "H -2.182 2.636 1.599", "H -2.513 1.035 3.293", "H -0.380 1.956 2.948", "H -1.201 -2.331 -0.702", "H -0.354 -1.580 -1.733", "H 0.843 -3.393 -1.235", "H 2.225 -3.458 -0.537", "H -1.904 -0.936 0.992", "H -2.038 -2.407 1.449"], "intermediate 2": ["Si -2.053 1.234 3.014", "O -1.095 -0.071 2.710", "Si -0.121 -0.848 1.632", "Ge -1.422 -1.644 -0.214", "Ge 1.890 0.402 1.291", "Ge -0.944 2.256 -1.002", "F 0.313 -2.183 2.490", "O 1.755 -1.491 -2.826", "O 1.584 1.239 -3.026", "O 1.867 -2.495 -0.245", "H -1.267 2.486 2.941", "H -2.583 1.065 4.389", "H -3.181 1.289 2.055", "H -1.338 -3.184 -0.313", "H -0.955 -1.049 -1.553", "H -2.905 -1.264 -0.007", "H 1.760 1.798 1.940", "H 2.214 0.596 -0.198", "H 3.083 -0.317 1.960", "H -0.817 1.329 0.305", "H -1.244 3.588 -0.160", "H -2.492 1.904 -1.222", "H 1.663 -0.508 -2.892", "H 0.944 -1.840 -3.225", "H 0.835 1.607 -2.480", "H 1.383 1.519 -3.933", "H 1.320 -3.294 -0.270", "H 1.806 -2.126 -1.159"], "saddle 2": ["Si -1.319 2.009 2.336", "O -0.506 1.159 1.189", "Si -0.946 0.418 -0.248", "Ge -1.793 -1.829 -0.157", "Ge -0.646 1.609 -2.314", "Ge 1.725 -1.749 2.176", "F -2.596 1.015 -0.103", "O 1.255 -1.851 -2.462", "O 0.864 -0.159 -0.345", "O 2.669 1.961 -0.445", "H -0.342 2.335 3.404", "H -2.423 1.215 2.930", "H -1.870 3.277 1.795", "H -0.746 -2.944 -0.399", "H -2.431 -2.115 1.226", "H -2.923 -2.053 -1.195", "H 0.145 2.923 -2.078", "H -1.973 2.019 -2.999", "H 0.166 0.814 -3.366", "H 2.793 -1.145 3.173", "H 0.564 -2.045 3.207", "H 2.313 -3.209 2.035", "H 0.885 -1.378 -3.225", "H 0.612 -2.555 -2.278", "H 2.195 2.621 -0.972", "H 1.238 -0.788 0.633", "H 1.049 -0.756 -1.116", "H 2.044 1.201 -0.403"], "the products' complex": ["Si 2.318 -0.843 1.890", "O 1.315 -0.848 0.609", "Si -0.421 -0.860 0.281", "Ge -0.851 1.270 1.322", "Ge -0.873 -2.907 1.463", "Ge 2.550 1.761 -1.622", "F -2.203 -0.877 -0.132", "O -0.146 -0.941 -1.393", "O -1.318 0.960 -3.067", "O -3.624 1.024 -1.392", "H 3.127 0.402 1.928", "H 3.256 -1.996 1.819", "H 1.568 -0.938 3.174", "H 0.376 1.884 2.048", "H -1.971 1.180 2.393", "H -1.337 2.349 0.320", "H 0.374 -3.580 2.098", "H -1.513 -3.979 0.541", "H -1.884 -2.715 2.625", "H 2.415 0.439 -2.398", "H 2.971 2.876 -2.598", "H 3.625 1.607 -0.534", "H -3.585 1.813 -0.830", "H 0.803 -0.936 -1.589", "H -0.870 0.289 -2.505", "H -2.165 1.106 -2.596", "H -3.143 0.335 -0.878", "H 1.206 2.126 -0.977"], "saddle 3": ["Si -1.252 -1.868 1.356", "O -1.011 -0.659 0.245", "Si -1.027 1.008 0.257", "Ge 0.033 2.117 2.095", "Ge -1.305 2.027 -1.889", "Ge 2.605 -1.278 1.864", "F -2.604 1.213 0.817", "O 1.301 -0.437 -2.994", "O 1.230 0.751 -0.497", "O -0.958 -1.843 -2.330", "H -0.593 -3.085 0.839", "H -2.707 -2.116 1.503", "H -0.685 -1.479 2.666", "H -0.208 1.326 3.400", "H 1.545 2.353 1.942", "H -0.651 3.494 2.269", "H -2.327 3.180 -1.768", "H -1.872 1.010 -2.903", "H 0.000 2.606 -2.465", "H 2.263 -2.822 2.124", "H 4.180 -1.460 2.111", "H 2.299 -0.833 3.373", "H 1.061 0.262 -3.620", "H 0.474 -0.966 -2.875", "H -1.031 -1.411 -1.454", "H 1.675 0.126 0.139", "H 1.298 0.313 -1.381", "H -1.732 -1.528 -2.823"], "intermediate 3": ["Si -2.405 -1.158 0.734", "O -1.106 -0.424 0.006", "Si -0.785 1.214 -0.237", "Ge -0.300 2.522 1.711", "Ge -0.607 1.992 -2.496", "Ge 1.735 -1.361 2.161", "F -2.466 1.638 -0.152", "O 1.970 -0.711 -2.409", "O 1.179 0.740 -0.313", "O 0.448 -2.517 -1.068", "H -2.005 -2.560 0.988", "H -3.593 -1.145 -0.151", "H -2.732 -0.494 2.017", "H -0.994 1.904 2.948", "H 1.199 2.670 2.048", "H -0.880 3.948 1.551", "H -1.129 0.910 -3.471", "H 0.829 2.352 -2.933", "H -1.486 3.246 -2.703", "H 1.700 -2.821 1.484", "H 2.732 -1.796 3.335", "H 0.402 -1.602 3.013", "H 1.518 -1.507 -2.030", "H 2.917 -0.917 -2.382", "H 0.959 -2.789 -0.283", "H 1.474 0.187 0.483", "H 1.512 0.243 -1.117", "H -0.086 -1.764 -0.733"], "saddle 4": ["Si -2.606 -1.119 0.315", "O -1.118 -0.488 -0.052", "Si -0.605 1.134 -0.022", "Ge -0.210 2.105 2.135", "Ge -0.547 2.323 -2.108", "Ge 2.039 -1.498 1.921", "F -2.306 1.654 0.138", "O 1.896 -0.605 -2.482", "O 1.160 0.631 -0.156", "O 0.395 -2.519 -1.231", "H -3.627 -0.773 -0.702", "H -3.066 -0.695 1.658", "H -2.427 -2.592 0.318", "H 1.259 2.086 2.623", "H -0.671 3.583 2.181", "H -1.045 1.374 3.218", "H -1.530 1.685 -3.123", "H 0.832 2.386 -2.808", "H -1.018 3.789 -1.933", "H 2.065 -2.974 1.344", "H 3.420 -1.503 2.685", "H 1.065 -1.731 3.143", "H 1.387 -0.246 -3.225", "H 1.386 -1.396 -2.179", "H -0.104 -1.803 -0.776", "H 1.557 -0.177 0.683", "H 1.450 0.250 -1.028", "H 0.971 -2.881 -0.537"]}, "run_times": ["search by a learned potential (OrbMol-v2) plus a model of solvation (28 atoms): 821 s on 32 vCPUs (AMD EPYC).", "convergence of saddles, with the descents to their ends, by B3LYP-D4 in C-PCM water, in PySCF, 7 runs (28 atoms): 471 to 2,591 s each on 16 vCPUs (AMD EPYC, Intel Xeon).", "relaxation of the lowest candidates by B3LYP-D4 in C-PCM water, in PySCF, 6 runs (28 atoms): 80 to 1,012 s each on 16 vCPUs (AMD EPYC, Intel Xeon).", "vibrations by B3LYP-D4 in C-PCM water, in PySCF, 10 runs (28 atoms): 654 to 1,071 s each on 32 vCPUs (AMD EPYC, Intel Xeon).", "def2-TZVPD single points in PySCF, in four functionals in SMD water, and in ωB97M-V also in C-PCM and a vacuum, 12 runs (28 atoms): 652 to 926 s each on 8 vCPUs (AMD EPYC, Intel Xeon).", "search by a learned potential (OrbMol-v2) plus a model of solvation, 3 runs (10 to 18 atoms): 123 to 170 s each on 16 vCPUs (AMD EPYC, Intel Xeon).", "relaxation of the lowest candidates by B3LYP-D4 in C-PCM water, in PySCF, 2 runs (15 to 18 atoms): 198 to 275 s each on 8 vCPUs (AMD EPYC).", "vibrations by B3LYP-D4 in C-PCM water, in PySCF, 2 runs (15 to 18 atoms): 197 to 341 s each on 16 vCPUs (AMD EPYC).", "relaxation of the lowest candidates by B3LYP-D4 in C-PCM water, in PySCF, 3 runs (2 to 10 atoms): 12 to 149 s each on 4 vCPUs (AMD EPYC, Intel Xeon).", "vibrations by B3LYP-D4 in C-PCM water, in PySCF, 3 runs (2 to 10 atoms): 7 to 75 s each on 4 vCPUs (AMD EPYC, Intel Xeon).", "search by a learned potential (OrbMol-v2) plus a model of solvation, 2 runs (2 to 5 atoms): 11 to 15 s each on 4 vCPUs (AMD EPYC).", "def2-TZVPD single points in PySCF, in four functionals in SMD water, and in ωB97M-V also in C-PCM and a vacuum, 5 runs (2 to 18 atoms): 11 to 276 s each on 4 vCPUs (AMD EPYC, Intel Xeon)."]}